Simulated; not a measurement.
{"formula": "Ni3(BO3)2", "space_group": "Pnnm", "property": "relaxed structure and ground state", "method": {"name": "BLYP", "program": "dft", "in_general": "The crystal is relaxed with density functional theory in a plane-wave PAW code, using BLYP, a GGA functional, with spin. DFT starts from a learned potential's guess (PET-MAD or PET-OMat) where that lies near the starting structure, and from the starting structure too where the guess goes far. A few collinear magnetic orders are tried wherever a moment survives, and the relaxation keeps the starting symmetry unless such an order lowers it. All this is at 0 K, for perfectly ordered crystals, without zero-point energy, spin–orbit coupling, a Hubbard U or long-range dispersion forces."}, "values": {"volume_Å3_per_atom": 9.65, "density_g_per_cm3": 4.59, "formation_energy_eV_per_atom": -1.54, "band_gap_eV": 1.04, "least_direct_gap_eV": 1.08, "magnetic_order": "antiferromagnetic", "net_spin_moment_μB_per_formula_unit": 0.0, "largest_atomic_spin_moment_μB": 1.55}, "structure": {"cell": {"a": 4.517, "b": 5.565, "c": 8.446}, "sites": [["Ni", "2a", 0, 0, 0], ["Ni", "4f", 0, 0.5, 0.1844], ["B", "4g", 0.4617, 0.252, 0], ["O", "4g", 0.2444, 0.6785, 0], ["O", "8h", 0.1974, 0.7013, 0.3611]], "relaxed_in": "BLYP", "starting_structure": "a measured one from the Crystallography Open Database", "before_relaxation": {"space_group": "Pnnm", "cell": {"a": 4.459, "b": 5.396, "c": 8.297}, "sites": [["Ni", "2a", 0, 0, 0], ["Ni", "4f", 0, 0.5, 0.1843], ["B", "4g", 0.4561, 0.2551, 0], ["O", "4g", 0.2489, 0.6757, 0], ["O", "8h", 0.2012, 0.7011, 0.3601]]}}, "measured": ["Measured at an unlisted temperature: a = 4.459 Å, b = 5.396 Å and c = 8.297 Å (Zeitschrift für Kristallographie 166, 129, 1984; COD 9011451). The relaxed volume is 6.3% larger. In the measured cell, the relaxed fractional coordinates put every atom within 0.03 Å of its measured place."], "notes_on_the_results": {"notes": ["Relaxed Ni₃(BO₃)₂: space group Pnnm, 22 atoms in the primitive cell, 9.65 Å³ per atom, 4.59 g/cm³", "Neighbours: Ni1 has 6 O (2 at 2.10 and 4 at 2.12 Å) [NiO₆ octahedron, angles 67 to 113°]. Ni2 has 6 O (2 at 2.07, 2 at 2.15 and 2 at 2.19 Å) [NiO₆ octahedron, angles 81 to 106°]. B has 3 O (1 at 1.38 and 2 at 1.40 Å). O1 has 1 B at 1.38 Å and 3 Ni (1 at 2.10 and 2 at 2.15 Å). O2 has 1 B at 1.40 Å and 3 Ni (1 at 2.07, 1 at 2.12 and 1 at 2.19 Å). The shortest Ni–Ni distance is 3.12 Å.", "Formation energy: −1.540 eV per atom, from ferromagnetic fcc Ni (space group Fm-3m), α-rhombohedral B (space group R-3m) and O₂ molecules.", "Magnetism: antiferromagnetic, with no net moment. Spins are parallel out to 3.19 Å, and opposed in half of the Ni1–Ni2 pairs at 3.49 Å and in half of the Ni2–Ni2 pairs at 3.75 Å. The moments within atomic spheres, whose radii are about 0.4 of each atom's shortest bond and so grow with it, are Ni1 ±1.52; Ni2 ±1.55; O1 ±0.10; O2 ±0.13 and ±0.05 μB.", "This is the lowest state found from 26 collinear starts. On the structure relaxed from parallel spins, rougher runs with fewer k-points give the states these energies in meV per Ni, by the share of pairs that are opposed: this order (none of Ni2–Ni2 at 3.13 Å, half of Ni1–Ni2 at 3.49 Å, half of Ni1–Ni1 at 5.54 Å and none at 5.57 Å), −22; all of Ni2–Ni2 at 3.13 Å, half of Ni1–Ni2 at 3.49 Å, none of Ni1–Ni1 at 5.54 Å and none at 5.57 Å, −18.0; all of Ni2–Ni2 at 3.13 Å, half of Ni1–Ni2 at 3.49 Å, all of Ni1–Ni1 at 5.54 Å and none at 5.57 Å, −17.8; parallel, 0. With each relaxed and with the full k-points, this state lies 22 meV per Ni below parallel spins. The list leaves out further states, from −16.5 up.", "Band gap (BLYP): 1.04 eV, indirect. The least direct gap is 1.08 eV. That is in the zone of the magnetic cell, which is twice as large as the crystal's primitive cell and folds its bands."]}, "run_times": {"this_calculation": ["BLYP single point, 23 runs: from 11 s (22 atoms, 48 k-points, spin-polarised) to 2.8 min (44 atoms, 36 k-points, spin-polarised, light settings) on 4 vCPUs (AMD EPYC), summing to 23 min.", "BLYP single point, 9 runs (spin-polarised): from 9 s (44 atoms, 32 k-points, light settings) to 36 s (44 atoms, 36 k-points, light settings) on 16 vCPUs, summing to 2.6 min.", "BLYP relaxation, 2 runs (spin-polarised): 61 s (22 atoms, 108 k-points, 10 steps) and 3.8 min (44 atoms, 96 k-points, 6 steps) on 16 vCPUs.", "BLYP single point with band energies, 2 runs (44 atoms, 96 k-points, spin-polarised): 48 s (bands at 36 k-points) and 2.4 min (bands at 73 k-points) on 16 vCPUs.", "Together these used 4.3 vCPU-hours."]}}